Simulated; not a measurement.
{"formula": "Ga3O3(AsO4)", "space_group": "R3m", "property": "piezoelectric response", "method": {"name": "r²SCAN, from the Berry phases and stresses of strained cells, the Born charges and the vibrations at Γ, at 0 K", "program": "dft", "known_error": "In our tests of r²SCAN on three crystals like wurtzite, d₃₃ was 2 to 20% from the measured one, and a soft crystal's coefficients, or those whose electrons' and atoms' parts largely cancel, can be much further off."}, "notes": ["The coefficients are the independent ones of one domain, in Voigt's notation, with x along a and y in the plane of a and b. e is for a held strain, and d for a free crystal. Both change sign in the inverted crystal.", "The remaining notes are on the crystal's structure and ground state.", "The gap in r²SCAN is typically 20 to 30% too narrow, by our tests."], "values": {"largest_longitudinal_e_C_per_m2": 0.73, "largest_longitudinal_d_pC_per_N": 3.9, "largest_shear_d_pC_per_N": 7.4, "size_of_hydrostatic_d_pC_per_N": 2.7, "largest_longitudinal_g_mV_m_per_N": 42.2, "largest_thickness_coupling_k2_percent": 2.5, "largest_shear_thickness_coupling_k2_percent": 3.2, "largest_clamped_film_e31f_C_per_m2": 0.61, "largest_harvesting_figure_GPa": 4.0, "e_C_per_m2": {"e15": 0.27, "e22": 0.44, "e31": 0.36, "e33": 0.7}, "d_pC_per_N": {"d15": 3.4, "d22": 3.3, "d31": 0.2, "d33": 2.4}, "elastic_constants_GPa": {"C11": 234, "C12": 105, "C13": 127, "C33": 272, "C44": 70.8, "C14": -4.8}}, "structure": {"cell": {"a": 8.02, "c": 6.842}, "sites": [["Ga", "9b", 0.1281, 0.8719, 0], ["As", "3a", 0, 0, 0.5887], ["O", "3a", 0, 0, 0.8407], ["O", "9b", 0.2064, 0.7936, 0.7751], ["O", "9b", 0.2168, 0.7832, 0.2048]], "relaxed_in": "r²SCAN", "starting_structure": "a calculated one, made by putting other elements into a structure from the Materials Project or the Crystallography Open Database and relaxing it with the learned potential PET-OMat"}, "ground_state": {"method": "r²SCAN", "program": "dft", "energy_above_hull_meV_per_atom": 16, "magnetic_order": "none"}, "notes_on_the_results": {"notes": ["The longitudinal e is largest in size along (x, y, z) = (0.00, 0.77, 0.64), at +0.73 C/m². Of that, −0.09 comes from the electrons with the atoms held, and +0.82 from the atoms' shifts.", "A plate's most nearly longitudinal thickness vibration has a coupling k² of up to 2.5%, with the plate's normal along c. Along it, the static permittivity with the cell held is 7.8, and the stiffness against stretching is 272 GPa. A shear thickness vibration's k² is up to 3.2%, with the normal along a. Its motion is along (x, y, z) = (0.00, −0.55, 0.83), with an e of 0.47 C/m² in size and a stiffness at zero field of 73.3 GPa. The static permittivity along that normal is 10.4.", "In a film that its substrate holds in the plane, the transverse coefficient e₃₁,f, which is the charge on its faces for a stretch in the plane, is up to 0.61 C/m² in size, with the film's normal along (x, y, z) = (0.00, 1.00, 0.07). With that normal, e₃₁,f is −0.61 C/m² for a stretch along (x, y, z) = (1.00, 0.00, 0.00), against −0.24 for one across that. Of the −0.61, +0.09 comes from the electrons with the atoms held, and −0.70 from the atoms' shifts, to which the vibration at 222 cm⁻¹ (85% O and 12% Ga, by kinetic energy) gives −0.51. The harvesting figure e₃₁,f²/ε is up to 4.0 GPa, with the normal along (x, y, z) = (0.00, 1.00, 0.09), where the film's relative permittivity is 10.6.", "In size, the largest longitudinal d is 3.9 pC/N, along (x, y, z) = (0.00, 0.94, 0.34). The largest voltage coefficient g of a plate with electrodes on its faces, which is d over the free crystal's permittivity, both along its normal, is 42.2 mV m/N, along (x, y, z) = (0.00, 0.90, 0.43). The largest shear coefficient of any cut is 7.4 pC/N in size, with the field along a, and the shear in a plane that contains the field. The hydrostatic coefficient, which is the polarisation that an equal pressure on all sides gives, is 2.7 pC/N in size. For a field along the polar axis, in whichever sense gives the larger result, the least of the three principal strain coefficients is 0.2 pC/N. That is no further from zero than its error of 0.8 pC/N, so its sign isn't settled."]}, "run_times": {"this_property": ["r²SCAN DFPT Γ-point phonons, permittivity and Born charges with their ground state (11 atoms, 100 k-points, further k-points of its own for the field's response): 37 s on 4 vCPUs (Intel Xeon 6975P-C).", "r²SCAN single point with Berry-phase polarisation, 5 runs (11 atoms, 5×5×5 k-mesh): 6 to 16 s each on 4 vCPUs, summing to 57 s.", "Together these used 6.3 vCPU-minutes."]}}